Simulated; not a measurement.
{"formula": "Ca2SiS4", "space_group": "P2_1", "property": "electric field gradients and quadrupole couplings", "method": {"name": "r²SCAN", "program": "dft", "known_error": "In our tests on 74 crystals, 83 quadrupole couplings of various elements lay typically 10% from the measured ones, and within 25% four times in five, though small ones can be far off."}, "notes": ["The gradients are for atoms at rest. Vzz is the tensor's principal value of largest size. A coupling is the size of eQVzz/h, for the isotope's tabulated quadrupole moment Q (Stone, IAEA, INDC(NDS)-0833, 2021). A site's number counts its element's sites in the structure's order.", "The remaining notes are on the crystal's structure and ground state.", "The gap in r²SCAN is typically 20 to 30% too narrow, by our tests."], "caution": "Some of these results are doubtful; see the notes after them.", "values": {"sites": {"Ca1": {"Vzz_1e21_V_per_m2": -1.31, "asymmetry": 0.68, "isotope": "43Ca", "quadrupole_coupling_size_MHz": 1.29, "highest_NQR_line_MHz": 0.263}, "Ca2": {"Vzz_1e21_V_per_m2": 0.79, "asymmetry": 0.83, "isotope": "43Ca", "quadrupole_coupling_size_MHz": 0.777, "highest_NQR_line_MHz": 0.154}, "Si": {"Vzz_1e21_V_per_m2": -0.58, "asymmetry": 0.62}, "S1": {"Vzz_1e21_V_per_m2": 8.46, "asymmetry": 0.11, "Vzz_axis": "towards a neighbouring Si", "isotope": "33S", "quadrupole_coupling_size_MHz": 14.2, "highest_NQR_line_MHz": 7.11}, "S2": {"Vzz_1e21_V_per_m2": 9.39, "asymmetry": 0.07, "Vzz_axis": "towards a neighbouring Si", "isotope": "33S", "quadrupole_coupling_size_MHz": 15.8, "highest_NQR_line_MHz": 7.88}, "S3": {"Vzz_1e21_V_per_m2": 10.8, "asymmetry": 0.26, "Vzz_axis": "towards a neighbouring Si", "isotope": "33S", "quadrupole_coupling_size_MHz": 18.2, "highest_NQR_line_MHz": 9.21}, "S4": {"Vzz_1e21_V_per_m2": 10.6, "asymmetry": 0.34, "Vzz_axis": "towards a neighbouring Si", "isotope": "33S", "quadrupole_coupling_size_MHz": 17.8, "highest_NQR_line_MHz": 9.06}}}, "structure": {"cell": {"a": 6.425, "b": 6.667, "c": 7.676, "beta": 107.52}, "sites": [["Ca", "2a", 0.2179, 0, 0.0505], ["Ca", "2a", 0.2568, 0.0138, 0.5641], ["Si", "2a", 0.2361, 0.4623, 0.8053], ["S", "2a", 0.0077, 0.7348, 0.2619], ["S", "2a", 0.0387, 0.7247, 0.752], ["S", "2a", 0.4153, 0.4205, 0.0821], ["S", "2a", 0.4322, 0.4281, 0.629]], "relaxed_in": "r²SCAN", "starting_structure": "a calculated one from the Open Quantum Materials Database"}, "ground_state": {"method": "r²SCAN", "program": "dft", "energy_above_hull_meV_per_atom": 39, "magnetic_order": "none"}, "notes_on_the_results": {"notes": ["By Löwdin's projections, S2's p orbital along the axis of Vzz holds 1.38 electrons, and the two across it 1.70 each on average; S3's p orbital along the axis of Vzz holds 1.39 electrons, and the two across it 1.72 each on average; S4's p orbital along the axis of Vzz holds 1.40 electrons, and the two across it 1.72 each on average. These counts move charge from anions to cations, so they compare only between sites with like neighbours, and to about 0.03 electron. In our tests such counts followed large changes of a gradient, but not always those of about 10%.", "Where the asymmetry is near 1, Vzz's sign and axis say little.", "The remaining notes are on the crystal's structure and ground state.", "The crystal lies 39 meV per atom above another structure of this formula, one from the Materials Project in space group Pnma."]}, "run_times": {"this_property": ["r²SCAN single point with electric field gradients (14 atoms, 120 k-points): 40 s on 4 vCPUs (Intel Xeon).", "r²SCAN single point (14 atoms, 120 k-points): 35 s on 4 vCPUs (AMD EPYC).", "Together these used 5.0 vCPU-minutes."]}}